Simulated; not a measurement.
{"property": "capture of carriers at a defect's level", "host": "zinc-blende ZnTe", "formula": "ZnTe", "space_group": "F-43m", "defect": "vanadium (V, which isn't a vacancy) on a site of Zn", "symbol": "V_Zn", "level": "(+1/0)", "series": ["Capture at the levels of V_Zn in zinc-blende ZnTe", "Capture at the (+1/0) level of V_Zn in zinc-blende ZnTe, alone and with a neighbouring defect", "Capture at the (+1/0) level of defects on a site of Zn in zinc-blende ZnTe", "Capture at the (+1/0) level of V on a cation's site, in several hosts"], "method": "Every value is calculated by DFT, and not measured, in our plane-wave PAW DFT code. Each is under its method's name: the screened hybrid HSE06; DD-r²SCAN, which is r²SCAN with a share of 1/ε∞ = 0.127 of unscreened exact exchange; the middle-range hybrid HISS; or plain r²SCAN, whose gap is too narrow. The cell has 216 sites, on r²SCAN's lattice, with one mean-value k-point and smooth cutoffs centred on 360 eV (HSE06 and HISS) and 540 eV (DD-r²SCAN and r²SCAN). The defect's runs and the band edges take large frozen cores for Te. Each charge's start came from a search of many sites, shapes and spins in r²SCAN and HSE06. HSE06 relaxed those starts. To find two states that a downhill path joins, one charge's structure is then given the other charge and relaxed. Each method relaxed both states at those spins, and followed each along the line through the minima, with closed shells kept unpolarised. Lower electronic states were searched for at both minima's structures, and not at the other points. The points take a looser SCF tolerance than the default, which moved a test's energy by under 0.2 meV. Where the carrier leaves its orbital on the defect, the difference of the two curves is extended as a straight line. Levels have Kumagai and Oba's correction (Phys. Rev. B 89, 195205), and count from that method's own band edges. The ions beyond the cell are added, as a second vibration that a point charge displaces, to the relaxation energies, Huang–Rhys factors, light, barriers and cross-sections. Cross-sections follow Alkauskas, Yan and Van de Walle (Phys. Rev. B 90, 075202), on each method's anharmonic curves. All take HSE06's electron–phonon coupling with the bands within 26 meV of the edge, uncorrected for the cell's charge, and a point charge's Sommerfeld factor at HSE06's harmonic mean mass. That analysis is by our own code. There is no spin–orbit coupling, dispersion term, vibrational entropy or narrowing of the gap by vibrations.", "lab_check": {"result": "This kind missed most of the marks that were set before it was compared with measurements. Only its levels passed. The figures are HSE06's, mostly for Si, Ge and GaN, and no gate oxide or silicon nitride was checked.", "levels": "Passed in HSE06 and DD-r²SCAN, and missed in the other two. 55 of 57 were found, and missed by 0.13 eV on average (10% of the gap), and by up to 0.67. DD-r²SCAN's missed by 0.13, HISS's by 0.18 and r²SCAN's by 0.28. Differences within a host missed by 0.14 eV, which is 90% of their mean size, though those over 0.2 eV had the right sign in 93% of pairs. The only three in oxides (Ga₂O₃ and ZnO) were all about 0.4 eV too shallow (34 to 71% of their depth). HSE06's gaps of GaN and AlN are 8% too narrow, and the other hybrids' 5 to 16% too wide. Oxides' gaps may be further off.", "relaxation_energies": "Missed. 20 were too large by 0.17 eV on average (53% of the measured mean), as an offset and not a factor, and the other hybrids' were larger still. In GaN about 0.07 eV of that comes from how the measured ones are defined. Changes within a host were good to 28%, and those over 0.1 eV had the right sign in 96% of pairs. Ten phonon energies were 37% too low, largely as they leave out the ions beyond the cell.", "light": "Missed. All 16 energies were too low, by 0.45 eV on average (17%; DD-r²SCAN's missed by 12% and HISS's by 11%) and by up to 1.3 in ZnO, though changes over 0.2 eV within a host all had the right sign. Ten widths in GaN were within 11% on average, but their order was unreliable.", "cross_sections": "Missed badly. 30 of 44 got a value. The 16 that release under three times their relaxation energy were off by a median factor of 10, and by up to 10⁵. The other 14 were off by a median factor of about 6,000, and by up to 10¹⁰ or more, nearly all too low, as were all 7 at attractive centres.", "barriers": "Missed. The cross-sections' own had a value for only 11, which missed by 0.02 eV on average, or as much as their size. Of the 16 classical barriers on the curves, 8 were under 0.1 eV, and the rest were 0.12 to 2.3 eV. So a high barrier or a small cross-section here doesn't show that the real capture is slow."}, "known_error": "A random sample, of 69 levels of 25 defects, was repeated in HSE06 in a cell about twice as large, at one k-point. In gaps over 2 eV the levels moved by 0.3% of the gap on average, the relaxation energies by 1.5% of their mean and the barriers by 5% of theirs. In narrower gaps those were 1.3%, 7% and 27%, the last mostly in a few cases. Cross-sections typically moved under twofold, but at worst by over 10⁵ (in Ge). By the later, fuller set of those repeats, about one in nine distances between the minima, and one in seven Huang–Rhys factors, moved by 10% or more. Searching 26 crossings in all coordinates changed their barriers by about 20% of their mean, and lowered 5 by over 0.1 eV. In a small cell, VASP's HSE06 repeated 172 sums of the two relaxation energies to 0.3% of their mean in the wider gaps, and to 0.5% in the narrower. In one more it ended in another electronic state, and was 55% higher. A barrier that rests on an extended curve is rough. Searching 47 defects again, with three times the random moves, found a state that was over 0.1 eV lower at 5 of their 154 stable charges (3%), all in oxides.", "definitions": "Q is the mass-weighted distance along the straight line from the higher charge's minimum (x = 0) to the lower's (x = 1). A charge's relaxation energy is its energy at the other's structure above its own minimum. Its phonon energy is from the cell's curvature along Q about that minimum, and its Huang–Rhys factor counts the phonons in its relaxation. A barrier on the curves is the least classical energy at which the two states meet, with the carrier at its band's edge. Tunnelling or a crossing off the line can make a real activation energy far lower, and a repulsive centre's field adds to it. Marcus's is (released − λ)²/4λ, for the mean relaxation energy λ, where the two are within twofold. A capture is inverted if it releases more than the final charge's relaxation energy. Light's energies are vertical ones, between the level and that band's edge. They're given where they lie in the gap and both charges keep the carrier on the defect, and don't show that it glows. A width is at half height, for a Gaussian. It takes one vibration along the line for all those in the cell, and so is narrower than they would give wherever soft and stiff ones both take part. A cross-section is for direct capture by many phonons alone, into one final structure, and is the coefficient over √(3kT/m), with the density-of-states mass. It leaves out capture through excited or hydrogen-like states, other vibrations, Auger capture and light, so a real one can be far larger. The carrier is taken to be in its band, though many oxides trap holes by themselves. A host's atom between the sites, with an empty site beside it, has sometimes just swung aside by about 1 Å, with its bonds whole. A small v is a vacancy.", "band_gap_eV": {"HSE06": 2.24, "DD-r²SCAN": 2.49, "HISS": 2.63, "r²SCAN": 1.8}, "level_above_valence_band_eV": {"HSE06": 0.57, "DD-r²SCAN": 0.64, "HISS": 0.38, "r²SCAN": 0.56}, "distance_between_the_minima_u½Å": {"HSE06": 3.94, "DD-r²SCAN": 3.83, "HISS": 3.72, "r²SCAN": 3.82}, "longest_move_of_an_atom_Å": {"HSE06": 0.24, "DD-r²SCAN": 0.23, "HISS": 0.23, "r²SCAN": 0.23}, "part_of_each_relaxation_energy_from_ions_beyond_the_cell_eV": 0.04, "states": [{"charge": 1, "net_spin_μB": 2, "structure_in_HSE06": "One V lies on a 4-fold site of Zn, with 4 Te at 2.65 Å.", "relaxation_energy_eV": {"HSE06": 0.27, "DD-r²SCAN": 0.27, "HISS": 0.3, "r²SCAN": 0.23}, "phonon_energy_meV": {"HSE06": 11, "DD-r²SCAN": 12, "HISS": 13, "r²SCAN": 11}, "Huang_Rhys_factor": {"HSE06": 22.0, "DD-r²SCAN": 22.0, "HISS": 22.0, "r²SCAN": 20.0}}, {"charge": 0, "net_spin_μB": 3, "structure_in_HSE06": "One V lies on a 4-fold site of Zn, with 4 Te at 2.73 Å.", "relaxation_energy_eV": {"HSE06": 0.28, "DD-r²SCAN": 0.28, "HISS": 0.31, "r²SCAN": 0.24}, "phonon_energy_meV": {"HSE06": 12, "DD-r²SCAN": 12, "HISS": 13, "r²SCAN": 11}, "Huang_Rhys_factor": {"HSE06": 23.0, "DD-r²SCAN": 22.0, "HISS": 23.0, "r²SCAN": 20.0}}], "electron_capture": {"reaction": "V_Zn(+1) + e⁻ → V_Zn(0)", "centre": "attractive", "energy_released_eV": {"HSE06": 1.68, "DD-r²SCAN": 1.85, "HISS": 2.24, "r²SCAN": 1.24}, "barrier_rests_on_an_extended_curve_in": "HSE06, DD-r²SCAN, HISS and r²SCAN", "barrier_on_the_curves_eV": {"HISS": "over 2.5"}, "Marcus's_barrier_eV": {"HSE06": 1.77, "DD-r²SCAN": 2.22, "HISS": "over 2.5", "r²SCAN": 1.05}, "emitted_light_eV": {"HSE06": 1.39, "DD-r²SCAN": 1.57, "HISS": 1.93, "r²SCAN": 0.99}, "its_width_at_0_K_eV": {"HSE06": 0.14, "DD-r²SCAN": 0.15, "HISS": 0.16, "r²SCAN": 0.13}, "absorbed_light_that_frees_the_carrier_eV": {"HSE06": 1.95, "DD-r²SCAN": 2.12, "HISS": 2.55, "r²SCAN": 1.47}, "doubts_on_the_cross_section": "In HSE06 the capture releases over three times its relaxation energy, where one vibration gives far too little, and other routes usually take over. An attractive centre often captures much faster through its hydrogen-like states.", "direct_multiphonon_cross_section_at_300_K_cm²": {"HSE06": "under 1e-24", "DD-r²SCAN": "under 1e-24", "HISS": "under 1e-24", "r²SCAN": "under 1e-24"}, "in_HSE06": {"coupling_eV_per_u½Å": 0.0048, "coupling_taken_at": "V_Zn(0)", "Sommerfeld_factor_at_300_K": 5.4}}, "hole_capture": {"reaction": "V_Zn(0) + h⁺ → V_Zn(+1)", "centre": "neutral", "energy_released_eV": {"HSE06": 0.57, "DD-r²SCAN": 0.64, "HISS": 0.38, "r²SCAN": 0.56}, "barrier_on_the_curves_eV": {"HSE06": 0.09, "HISS": 0.01}, "Marcus's_barrier_eV": {"HSE06": 0.08, "DD-r²SCAN": 0.12, "HISS": 0.0, "r²SCAN": 0.11}, "emitted_light_eV": {"HSE06": 0.3, "DD-r²SCAN": 0.37, "HISS": 0.08, "r²SCAN": 0.33}, "its_width_at_0_K_eV": {"HSE06": 0.14, "DD-r²SCAN": 0.14, "r²SCAN": 0.13}, "absorbed_light_that_frees_the_carrier_eV": {"HSE06": 0.85, "DD-r²SCAN": 0.93, "HISS": 0.7, "r²SCAN": 0.81}, "direct_multiphonon_cross_section_at_300_K_cm²": {"HSE06": 7.1e-16, "DD-r²SCAN": 1.2e-16, "HISS": 6.7e-15, "r²SCAN": 1.8e-16}, "its_range_among_the_hybrids_in_decades": 1.7, "in_HSE06": {"coupling_eV_per_u½Å": 0.0058, "coupling_taken_at": "V_Zn(+1)", "Sommerfeld_factor_at_300_K": 1.0, "coefficient_at_300_K_cm³_per_s": 9.7e-09, "cross_section_cm²": {"150 K": 1.1e-16, "450 K": 1.4e-15}, "its_activation_energy_near_300_K_eV": 0.05}}, "agreement_between_methods": {"the_level_lies": {"in the gap's lower half": "HSE06, DD-r²SCAN, HISS and r²SCAN"}, "the_lower_barrier_on_the_curves_is": {"the hole's": "HSE06, DD-r²SCAN, HISS and r²SCAN"}, "the_electron's_capture_is": {"inverted": "HSE06, DD-r²SCAN, HISS and r²SCAN"}, "the_hole's_capture_is": {"inverted": "HSE06, DD-r²SCAN, HISS and r²SCAN"}, "range_of_λ_among_the_hybrids_as_percent_of_its_mean": 11}, "atoms_in_HSE06": {"orbital_that_takes_the_carrier": "By Löwdin's projections at x = 0.5 and one k-point, which can make like atoms differ, it has 68% on V1 (mostly d) and 14% on Te4 (mostly p), and 1% on the half of the atoms that is furthest from the defect.", "bonds_and_near_distances_that_change_most_Å_from_+1_to_0": ["Te1–V1 2.653 → 2.731", "Te3–V1 2.653 → 2.731", "Te2–V1 2.653 → 2.731", "Te4–V1 2.655 → 2.726", "Zn1–Te2 2.699 → 2.638", "Zn2–Te3 2.699 → 2.638"], "columns": "atom | place at x = 0, in Å from the defect's middle | move to x = 1, in Å | moments at x = 0 and 1, in μB | Bader charges likewise", "nearest_atoms": ["V1 | 0.00 0.00 0.00 | -0.10 0.10 -0.10 | 2.13 2.75 | 1.26 1.12", "Te1 | -1.54 -1.53 1.53 | 0.03 -0.03 0.03 | -0.03 0.04 | -0.73 -0.75", "Te2 | 1.53 -1.53 -1.54 | 0.03 -0.03 0.03 | -0.03 0.04 | -0.73 -0.75", "Te3 | 1.53 1.54 1.53 | 0.03 -0.03 0.03 | -0.03 0.04 | -0.73 -0.75", "Te4 | -1.53 1.53 -1.53 | -0.14 0.14 -0.14 | -0.02 0.03 | -0.73 -0.80", "Zn1 | 3.08 -3.08 0.03 | 0.00 0.00 -0.02 | 0.00 0.01 | 0.64 0.64", "Zn2 | 3.08 -0.03 3.08 | 0.00 0.02 0.00 | 0.00 0.01 | 0.64 0.64", "Zn3 | -3.09 -3.08 -0.04 | 0.04 0.03 0.05 | 0.00 0.01 | 0.64 0.64"]}, "curves_in_HSE06": {"columns": "x | Q in u½Å | the cell's energy in eV above its own minimum, of V_Zn(+1) | of V_Zn(0). Brackets mark a point that the curve leaves out, as one charge's electrons are changing their state there or before it, and a dash one that wasn't obtained.", "points": ["-3.47 | -13.67 | 2.591 | –", "-2.51 | -9.90 | 1.390 | –", "-0.77 | -3.05 | 0.137 | 0.760", "0.00 | 0.00 | 0.000 | 0.247", "0.25 | 0.99 | 0.015 | 0.139", "0.50 | 1.97 | 0.059 | 0.062", "0.75 | 2.96 | 0.132 | 0.016", "1.00 | 3.94 | 0.235 | 0.000", "1.75 | 6.89 | 0.718 | 0.141", "2.54 | 10.01 | (1.315) | 0.599", "3.36 | 13.23 | – | 1.396", "4.23 | 16.66 | – | 2.594"]}, "host_crystal": {"primitive_cell_Å": ["3.0570 -3.0570 0.0000", "-3.0570 0.0000 -3.0570", "3.0570 3.0570 0.0000"], "supercell_matrix": [[-3, -6, -3], [-3, 0, 3], [-3, 0, -3]], "nearest_image_Å": 18.3, "means_over_directions_in_r²SCAN": {"optical_permittivity": 7.84, "static_permittivity": 10.5, "mean_longitudinal_optical_phonon_meV": 25}, "masses_of_one_band_and_valley_in_HSE06": {"electron": {"density_of_states": 0.12, "harmonic_mean": 0.12}, "hole": {"density_of_states": 0.73, "harmonic_mean": 0.23}}}, "run_times": ["HSE06 relaxation and search for lower electronic states in our DFT code, 3 runs (216 atoms): 48 to 120 s each on one H100.", "HSE06 in our DFT code: both charges' relaxations, the points of both curves, and the searches for lower electronic states (216 atoms): 726 s on one H100.", "HSE06 relaxation of the perfect supercell, and band edges in the primitive cell, in our DFT code (216 atoms): 15 s on one H100.", "HSE06 electron–phonon couplings with the band edges in our DFT code (216 atoms): 519 s on one H100.", "DD-r²SCAN in our DFT code: both charges' relaxations, the points of both curves, and the searches for lower electronic states (216 atoms): 1,436 s on one H100.", "DD-r²SCAN relaxation of the perfect supercell, and band edges in the primitive cell, in our DFT code (216 atoms): 34 s on one H100.", "HISS in our DFT code: both charges' relaxations, the points of both curves, and the searches for lower electronic states (216 atoms): 804 s on one H100.", "HISS relaxation of the perfect supercell, and band edges in the primitive cell, in our DFT code (216 atoms): 24 s on one H100.", "r²SCAN in our DFT code: both charges' relaxations, the points of both curves, and the searches for lower electronic states (216 atoms): 8,366 s on 32 vCPUs (AMD EPYC 9755).", "r²SCAN relaxation of the perfect supercell, and band edges in the primitive cell, in our DFT code (216 atoms): 102 s on 32 vCPUs (AMD EPYC 9755)."]}